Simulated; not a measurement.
{"formula": "NaBiCo2F8", "space_group": "Cmmm", "property": "refractive index and optical absorption", "method": {"name": "r²SCAN+U by independent particles, moved to HSE06's gap, without excitons, local fields, phonons or spin–orbit coupling", "program": "dft", "known_error": "We have no test on magnets, and in our tests on 54 other crystals with direct gaps over 1.2 eV, it missed the refractive index measured below the gap by 3% on average."}, "notes": ["In a magnet one shift for all transitions is crude, and those within an ion's own shell, which colour many such crystals, are missing. If p, d or f levels of Bi form a band edge, spin–orbit coupling mixes them, which can brighten a weak or forbidden transition, though not one that parity forbids, and can shrink the spread between polarisations.", "Spin–orbit coupling, which is left out, narrows the band gap by an estimated 0.53 eV, and may move the onsets by as much.", "The onsets share the error of HSE06's gap. In our tests on 44 magnetic insulators of 3d metals, HSE06 missed the measured gap, mostly an edge of absorption, by 0.7 eV on average, and was usually too wide.", "The remaining notes are on the crystal's structure and ground state.", "In our tests on five chlorides and bromides, the gap in r²SCAN with a U was up to 1.5 eV too narrow. We have tested no fluoride, whose gap may be several eV too narrow.", "With spin–orbit coupling a gap in r²SCAN+U is usually too narrow, so it needn't be nearer the real one than the gap without.", "r²SCAN+U can choose the wrong magnetic order, or give one to a crystal that really has none."], "caution": "Some of these results are doubtful; see the notes after them.", "values": {"refractive_index_at_long_wavelengths": 1.59, "electronic_permittivity": 2.52, "refractive_index_at_589_nm": 1.61, "refractive_index_at_589_nm_by_polarisation": {"along a": 1.61, "along b": 1.59, "along c": 1.62}, "birefringence_at_long_wavelengths": 0.029, "birefringence_at_589_nm": 0.03, "abbe_number": 43, "onset_of_direct_absorption_at_1_per_μm_eV": 5.49, "onset_above_band_gap_eV": 0.59, "onset_of_direct_absorption_at_10_per_μm_eV": 6.13, "direct_absorption_at_589_nm_per_μm": 0, "efficiency_of_an_ideal_solar_cell_0.5_μm_thick_by_direct_absorption_percent": 0.0}, "structure": {"cell": {"a": 7.069, "b": 7.109, "c": 6.648}, "sites": [["Na", "2a", 0, 0, 0], ["Bi", "2d", 0, 0, 0.5], ["Co", "4l", 0, 0.5, 0.2354], ["F", "4i", 0, 0.3188, 0], ["F", "4j", 0, 0.3224, 0.5], ["F", "8o", 0.2154, 0, 0.2509]], "relaxed_in": "r²SCAN+U (U = 2.3 eV on Co)", "starting_structure": "a calculated one from the Alexandria database"}, "ground_state": {"method": "r²SCAN+U", "program": "dft", "energy_above_hull_meV_per_atom": 72, "magnetic_order": "antiferromagnetic"}, "notes_on_the_results": {"notes": ["Every transition is moved up by 1.03 eV, which makes the least direct gap 4.90 eV, as in HSE06. That is also its band gap.", "The transition across r²SCAN+U's least direct gap is forbidden or nearly so: its Kane energy 2|p|²/m is under 0.01 eV. The first transition at that point whose mean Kane energy is 1 eV or more lies 1.55 eV higher.", "Direct absorption that is under 1 per μm, but can still matter in a thick piece, begins at the least direct gap of 4.90 eV.", "Some polarisation reaches 1 per μm at 5.03 eV, but from 5.12 to 5.45 eV none does, and only at 5.57 eV do they all. By axis, it is first reached at 5.57 eV along a, 5.03 eV along b and 5.45 eV along c. In between, the strongest absorption falls back to 0.12 per μm, at 5.16 eV.", "Up to 12 eV, the mean ε₂, smoothed by 0.1 eV, has peaks of 2.3 at 7.5 eV, 2.0 at 8.1 eV and 2.4 at 9.9 eV.", "A weaker band lies below the main absorption, and the onset at 1 per μm may be either's."]}, "run_times": {"this_property": ["HSE06 single point with band energies (24 atoms, 16 k-points, bands at 3 k-points, spin-polarised): 50 s on 16 vCPUs (Intel Xeon).", "r²SCAN+U single point with independent-particle optics (24 atoms, 128 k-points, 206 bands, k·p interpolation between the k-points, spin-polarised): 2.6 min on 16 vCPUs (Intel Xeon).", "r²SCAN+U single point with independent-particle optics (24 atoms, 128 k-points, 1 k-point for the optics, 62 empty bands, spin-polarised): 17 s on 16 vCPUs (AMD EPYC).", "Together these used 60 vCPU-minutes."]}}